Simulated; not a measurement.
{"formula": "Mg6NiMnO8", "space_group": "P4/mmm", "property": "band gap and magnetic moments under pressure", "method": {"name": "r²SCAN+U (U = 2.4 eV on Ni and 1.7 eV on Mn), from cells of slightly less and more volume with the shape and atoms relaxed, at 0 K", "program": "dft", "known_error": "In our tests of r²SCAN on nine mostly stiff crystals without moments, the gap's dE/d ln V was on average 1.0 eV from the measured one and its dE/dP 7 meV per GPa, though a soft crystal's error per GPa can be many times that, and those tests say nothing of a magnet's slopes."}, "notes": ["The remaining notes are on the crystal's structure and ground state.", "In our tests on oxides, the gap in r²SCAN with a U missed measured ones by 0.5 eV on average, and was about as often too wide as too narrow.", "r²SCAN+U can choose the wrong magnetic order, or give one to a crystal that really has none."], "caution": "The crystal's structure or ground state is in some doubt; see the notes after the results.", "structure": {"cell": {"a": 4.243, "c": 8.473}, "sites": [["Mg", "1a", 0, 0, 0], ["Mg", "1c", 0.5, 0.5, 0], ["Mg", "4i", 0, 0.5, 0.249], ["Ni", "1b", 0, 0, 0.5], ["Mn", "1d", 0.5, 0.5, 0.5], ["O", "2e", 0, 0.5, 0.5], ["O", "2f", 0, 0.5, 0], ["O", "2g", 0, 0, 0.2501], ["O", "2h", 0.5, 0.5, 0.2419]], "relaxed_in": "r²SCAN+U (U = 2.4 eV on Ni and 1.7 eV on Mn)", "starting_structure": "a calculated one from the Materials Project"}, "values": {"gap_slope_with_pressure_meV_per_GPa": -12.2, "gap_slope_with_log_volume_eV": 2.07, "least_direct_gap_slope_with_log_volume_eV": null, "log_moment_slope_with_log_volume": 0.08, "hydrostatic_bulk_modulus_GPa": 169}, "ground_state": {"method": "r²SCAN+U", "program": "dft", "energy_above_hull_meV_per_atom": 20, "band_gap_eV": 2.09, "magnetic_order": "antiferromagnetic"}, "notes_on_the_results": {"notes": ["With 2% less and more volume (steps of 0.02 in ln V), and the shape and atoms relaxed, in the same magnetic order, the pressure changes by +3.52 and −3.24 GPa, which is a bulk modulus of 169 GPa. Each 1% of volume changes a by 0.33% and c by 0.33%.", "The r²SCAN+U gap changes by −42 meV when squeezed and by +40 meV when stretched, so dE/d ln V is 2.07 eV and dE/dP is −12.2 meV per GPa.", "The least direct gap is given no slope, since the cell folds the bands of a smaller one.", "The integral of the spin density's size, which is 0.42 μB per atom, changes by −0.17% when squeezed and by +0.16% when stretched, so d ln m/d ln V is 0.08.", "The remaining notes are on the crystal's structure and ground state.", "Another structure of this formula, one from the Materials Project in space group P4/mmm too but with its atoms arranged differently, lies 6 meV per atom below the crystal.", "The lowest calculated mixture of competing phases rests on the fitted energy of Ni, with which that metal's compounds are usually off by 0.1 eV for each of its atoms, and seldom by over 0.3. Alloys and other metal-rich compounds of Ni are left out in r²SCAN+U, and one of them might lower the mixture."]}, "run_times": {"this_property": ["r²SCAN+U relaxation in a fixed cell, 6 runs (32 atoms, 150 k-points, spin-polarised): from 21 s (1 step) to 39 s (4 steps) on 16 vCPUs (AMD EPYC), summing to 3.1 min.", "r²SCAN+U single point with band energies, 3 runs (32 atoms, 150 k-points, spin-polarised): from 21 s (bands at 24 k-points) to 30 s (bands at 49 k-points) on 16 vCPUs (AMD EPYC), summing to 79 s.", "Together these used 70 vCPU-minutes."]}}